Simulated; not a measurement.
{"formula": "MoP2", "space_group": "Cmc2_1", "property": "Seebeck coefficient against doping and temperature", "of": {"carriers": "electrons"}, "method": {"name": "Boltzmann equation at a constant relaxation time, on r²SCAN's bands with spin–orbit coupling", "program": "The DFT code and BoltzTraP2 26.3.1", "known_error": "In our tests on six undoped semimetals at 300 K, it had the wrong sign in four, and missed the measured coefficients by 9 to 177 μV/K. In later tests with the DFT code on ScAs and WSi₂, whose bands overlap by over 1 eV, it had the right signs, and missed their small coefficients by up to 7 μV/K. Our only test on a doped crystal whose bands overlap by over 0.1 eV in r²SCAN was Cu₃SbSe₄, which is really a semiconductor, and there it missed measured coefficients by up to 340 μV/K."}, "notes": ["BoltzTraP2 interpolated the bands from 613 k-points that symmetry leaves distinct, and misses further points near the edges by about 3 meV.", "Each mass is that of one parabolic band with as many electrons and the same conductivity or Seebeck coefficient. Those are of the electrons alone, and count the undoped crystal's own among them.", "The values without an axis are for grains of all orientations side by side.", "While one sign of carrier conducts, the coefficient depends on how the relaxation time changes with energy, and not on its length. The second set of values has scattering in proportion to the density of states, which in doped crystals missed measurements by more, nearly always falling short, and sometimes had the wrong sign. Among undoped semimetals it had the measured sign in CoSi, NbP, NbAs, TaAs and ScAs, but on r²SCAN's bands not in Fe₂VAl.", "Doping only moves the Fermi level in the static crystal's bands, which is crude at 10²¹ per cm³. Phonon drag and polarons are left out, and whether the crystal can be so doped or so heated isn't calculated."], "caution": "Some of these results are doubtful; see the notes after them.", "values": {"net_doping_per_cm3": [1e+18, 1e+19, 1e+20, 1e+21], "seebeck_coefficient_microvolt_per_K": {"300 K": [1, 1, 1, -1], "600 K": [0, 0, 0, -6], "900 K": [-4, -4, -4, -12]}, "seebeck_coefficient_with_scattering_by_density_of_states_microvolt_per_K": {"300 K": [1, 1, 0, -28], "600 K": [-21, -21, -24, -52], "900 K": [-41, -41, -43, -54]}, "seebeck_coefficient_by_axis_microvolt_per_K": {"a": {"300 K": [5, 5, 5, 4], "600 K": [7, 7, 7, 2], "900 K": [6, 5, 5, -3]}, "b": {"300 K": [-14, -14, -14, -14], "600 K": [-27, -27, -27, -26], "900 K": [-38, -38, -38, -36]}, "c": {"300 K": [7, 7, 7, 5], "600 K": [10, 10, 10, 3], "900 K": [10, 10, 9, 0]}}, "conductivity_over_relaxation_time_1e18_per_ohm_m_s": {"300 K": [90, 90, 90, 89], "600 K": [90, 90, 90, 91], "900 K": [92, 92, 92, 94]}, "conductivity_over_relaxation_time_by_axis_1e18_per_ohm_m_s": {"a": {"300 K": [86, 86, 86, 81], "600 K": [86, 86, 86, 83], "900 K": [87, 87, 87, 86]}, "b": {"300 K": [66, 66, 67, 78], "600 K": [67, 67, 68, 80], "900 K": [69, 69, 70, 82]}, "c": {"300 K": [120, 120, 120, 110], "600 K": [120, 120, 120, 110], "900 K": [120, 120, 120, 120]}}, "undoped_seebeck_coefficient_microvolt_per_K": {"300 K": 1, "600 K": 0, "900 K": -4}, "undoped_seebeck_coefficient_with_scattering_by_density_of_states_microvolt_per_K": {"300 K": 1, "600 K": -21, "900 K": -41}, "undoped_seebeck_coefficient_by_axis_microvolt_per_K": {"a": {"300 K": 5, "600 K": 7, "900 K": 6}, "b": {"300 K": -14, "600 K": -27, "900 K": -38}, "c": {"300 K": 7, "600 K": 10, "900 K": 10}}, "undoped_conductivity_over_relaxation_time_1e18_per_ohm_m_s": {"300 K": 90, "600 K": 90, "900 K": 92}, "undoped_conductivity_over_relaxation_time_by_axis_1e18_per_ohm_m_s": {"a": {"300 K": 86, "600 K": 86, "900 K": 87}, "b": {"300 K": 66, "600 K": 67, "900 K": 69}, "c": {"300 K": 120, "600 K": 120, "900 K": 120}}, "undoped_carriers_of_each_sign_per_cm3": {"300 K": 1.2e+21, "600 K": 1.2e+21, "900 K": 1.3e+21}, "fermi_level_above_the_conduction_band_bottom_eV": {"300 K": [0.48, 0.49, 0.49, 0.57], "600 K": [0.49, 0.49, 0.49, 0.58], "900 K": [0.49, 0.49, 0.5, 0.59]}, "conductivity_mass_in_electron_masses": {"300 K": [0.5, 0.5, 0.51, 0.54], "600 K": [0.51, 0.51, 0.51, 0.55], "900 K": [0.52, 0.52, 0.53, 0.57]}, "seebeck_mass_in_electron_masses": {"300 K": [0.58, 0.58, 0.58, 0.59], "600 K": [0.59, 0.59, 0.59, 0.6], "900 K": [0.61, 0.61, 0.61, 0.61]}, "highest_power_factor_over_relaxation_time_1e10_W_per_m_K2_s": {"300 K": 0.0065, "600 K": 0.29, "900 K": 1.3}, "doping_at_that_power_factor_per_cm3": {"300 K": 1e+21, "600 K": 1e+21, "900 K": 1e+21}, "seebeck_coefficient_at_that_power_factor_microvolt_per_K": {"300 K": -1, "600 K": -6, "900 K": -12}, "overlap_of_these_bands_eV": 0.66}, "structure": {"cell": {"a": 3.162, "b": 11.197, "c": 5.001}, "sites": [["Mo", "4a", 0, 0.0934, 0], ["P", "4a", 0, 0.2995, 0.1967], ["P", "4a", 0, 0.4311, 0.8808]], "relaxed_in": "r²SCAN", "starting_structure": "a calculated one from the Materials Project"}, "ground_state": {"method": "r²SCAN", "program": "dft", "energy_above_hull_meV_per_atom": 0, "magnetic_order": "none"}, "notes_on_the_results": {"notes": ["The undoped crystal's own electrons and holes change the coefficient by 10 μV/K or more up to 10²¹ per cm³ at 300 K, up to 10²¹ at 600 K and up to 10²¹ at 900 K, and the second set's often at heavier doping and lower temperature too. Those values, of which some even have their sign reversed, hang on the overlap, and on giving electrons and holes the same relaxation time. r²SCAN can close a real gap. HSE06 gives these bands no gap.", "The bands have an overlap of 0.66 eV, against an overlap of 0.62 eV without spin–orbit coupling. A narrow gap or an overlap can change much with the method, and these results with it.", "Within 0.3 eV of their bottom, the conduction bands have minima at a point near k = (0.09, 0.72, 0) (4 valleys, with one spin) and at a point near k = (0.09, 0.71, 0.03) (4 valleys, with one spin, 0.08 eV higher). Here k is in the reciprocal axes of the conventional cell. Valleys with a barrier of under 15 meV between them count as one. Where the coupling parts the spins, a valley that is named for a point may lie beside it.", "If the real crystal has a gap, even HSE06 may leave it too narrow or closed, since the structure was relaxed without one, which can move the bonds that set it.", "The undoped values hang on the overlap, and the coefficient above all on the assumption that electrons and holes have the same relaxation time.", "The highest power factor is sought among the dopings of 10¹⁷ to 10²¹ per cm³ that give the coefficient the carriers' own sign, and leave the Fermi level within 0.5 eV of the overlap. At 300, 600 and 900 K it is still rising at one of those limits. At 300, 600 and 900 K its coefficient is under 100 μV/K in size, so the carriers' own conduction of heat would leave a poor thermoelectric.", "The remaining notes are on the crystal's structure and ground state.", "Learned potentials relaxed some other structures of this formula and put them higher, and DFT didn't calculate them, so one may still be lower."]}, "run_times": {"this_property": ["r²SCAN+SOC single point with band energies, 3 runs (6 atoms, 600 k-points): from 15 s (bands at 99 k-points) to 26 s (bands at 260 k-points) on 16 vCPUs (AMD EPYC), summing to 59 s.", "BoltzTraP2, band interpolation and Boltzmann transport (6 atoms, 14 bands, 613 irreducible k-points): 13 s on 4 vCPUs (AMD EPYC).", "BoltzTraP2, band interpolation and search for valleys (6 atoms, 14 bands, 613 irreducible k-points): 7 s on 4 vCPUs (AMD EPYC).", "Together these used 17 vCPU-minutes."]}}